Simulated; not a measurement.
{"title": "The residual resistivity of amorphous Mo60Si15O25", "composition, at.%": {"Mo": 60.0, "Si": 15.0, "O": 25.0}, "series": ["The residual resistivity of amorphous Mo–Si–O with Mo:Si about 4:1", "The residual resistivity of amorphous Mo–Si–O with about 25 at.% O"], "method": "The Kubo–Greenwood formula, summed by our own script on the levels and velocities of plane-wave PAW DFT in VASP 6.6.1, in r²SCAN, PBEsol and LDA, all on structures that PBEsol relaxed at 520 eV on 2×2×2 k-points. Each method has one self-consistent run on each cell, on 8 other inequivalent k-points, at 400 eV, with a Gaussian smearing of 0.1 eV and the PBE PAW datasets O, Si and Mo. The runs have no spin, and no moments were tried. A periodic cell conducts perfectly by itself, so each one's conductivity, as a mean over directions, was summed with an added scattering rate η of 0.1 to 0.5 eV (a Lorentzian's half width), and fitted to 1/(ρ + aη) + cη. The result is the cells' mean ρ, and the extrapolation is our own. The atoms are at rest, so it leaves out phonons, as well as grain boundaries, surfaces, spin–orbit coupling and localisation beyond the cell.", "structures found by": "Three glasses of 140 atoms in a cube were quenched on the learned potential PET-MAD-XS, which has no spin, with every mass set to 40 u. Each random packing was held at 4200 K for 4 ps, cooled to 1260 K at a fixed volume, in 20 ps, and then further at zero pressure. The learned potential PET-MAD relaxed its atoms, and PBEsol then relaxed those and its volume. That is a far faster quench than any real one, and a deposited film may be less dense, differently ordered, partly crystalline or of several phases.", "our tests": "We haven't tested the size of the glass's cell, or the speed of its quench.", "lab check": "This method missed its lab check on glasses. r²SCAN (or PBEsol, for one with moments) was off by a factor of 1.5 on average, where our limit for passing is 1.35, against the measured resistivities of 14 amorphous alloys of transition metals with Si, Al or N. It was too low for 12 of them, and sevenfold too low for the richest in Si. It also put two of Ti with Si in the wrong order, among three pairs that differ only in composition. All were of two elements, only one had N, and none had Cu, Ru, Rh, Ir, B, C, O or two transition metals.", "results": {"r²SCAN": {"the residual resistivity, in µΩ·cm": 243, "the same from each cell alone, µΩ·cm": [242, 236, 250], "the same from η of 0.2 to 0.6 eV, µΩ·cm": 237, "states at the Fermi level, per eV and atom": 0.48}, "PBEsol": {"the residual resistivity, in µΩ·cm": 225, "the same from each cell alone, µΩ·cm": [225, 222, 229], "the same from η of 0.2 to 0.6 eV, µΩ·cm": 220, "states at the Fermi level, per eV and atom": 0.53}, "LDA": {"the residual resistivity, in µΩ·cm": 223, "the same from each cell alone, µΩ·cm": [222, 220, 226], "the same from η of 0.2 to 0.6 eV, µΩ·cm": 218, "states at the Fermi level, per eV and atom": 0.54}}, "the methods' range, as % of their mean": 9, "each element's rough share of the states at the Fermi level within the atoms' spheres, in r²SCAN, %": {"Mo": 94, "Si": 1, "O": 4}, "the relaxed cells, in PBEsol": {"density, g/cm³": 8.1, "shortest and typical distance from an atom of the first element to the nearest of the second, Å": {"Si–Si": [2.43, 2.97], "Si–O": [1.6, 2.95], "Si–Mo": [2.31, 2.48], "O–O": [2.24, 2.54], "O–Mo": [1.9, 2.04], "Mo–Mo": [2.27, 2.56]}}, "the first cell": {"vectors, Å": [[12.396, 0.0, 0.0], [0.0, 12.396, 0.0], [0.0, 0.0, 12.396]], "atoms, Å": [["O", 3.72, 8.96, 3.89], ["O", 11.57, 0.68, 10.83], ["O", 0.14, 9.84, 6.06], ["O", 1.56, 7.72, 5.25], ["O", 5.82, 3.86, 10.8], ["O", 11.31, 8.12, 4.52], ["O", 5.08, 9.57, 6.21], ["O", 2.97, 11.25, 5.78], ["O", 1.29, 12.18, 3.48], ["O", 11.57, 10.94, 8.43], ["O", 4.94, 9.92, 8.88], ["O", 0.29, 3.25, 0.46], ["O", 9.83, 2.46, 11.6], ["O", 11.38, 6.25, 6.88], ["O", 5.14, 11.78, 4.92], ["O", 0.72, 9.51, 3.38], ["O", 8.24, 7.24, 0.17], ["O", 7.9, 9.33, 5.94], ["O", 2.2, 2.53, 10.8], ["O", 7.65, 0.9, 2.92], ["O", 12.26, 8.48, 8.26], ["O", 1.79, 7.78, 1.49], ["O", 9.15, 12.2, 4.52], ["O", 0.41, 6.14, 2.76], ["O", 5.8, 1.69, 4.14], ["O", 0.36, 0.7, 0.81], ["O", 10.05, 9.29, 7.01], ["O", 6.98, 3.31, 6.29], ["O", 7.8, 10.15, 8.47], ["O", 2.53, 9.55, 7.83], ["O", 8.14, 4.57, 12.06], ["O", 9.92, 9.27, 9.8], ["O", 10.98, 11.93, 6.19], ["O", 3.22, 10.89, 2.29], ["O", 7.81, 12.13, 6.7], ["Si", 8.46, 8.96, 7.49], ["Si", 1.73, 2.44, 6.21], ["Si", 11.56, 9.72, 7.37], ["Si", 11.75, 3.98, 9.28], ["Si", 4.61, 11.16, 6.38], ["Si", 8.31, 11.56, 11.34], ["Si", 1.79, 9.38, 11.28], ["Si", 10.43, 3.17, 6.97], ["Si", 7.02, 9.61, 3.29], ["Si", 8.24, 6.1, 5.66], ["Si", 11.91, 6.83, 8.42], ["Si", 0.44, 8.8, 4.83], ["Si", 4.89, 10.06, 12.16], ["Si", 6.73, 7.41, 10.12], ["Si", 2.96, 6.23, 10.92], ["Si", 4.87, 6.64, 1.73], ["Si", 3.1, 11.72, 11.75], ["Si", 2.99, 4.23, 7.63], ["Si", 10.4, 3.99, 2.96], ["Si", 10.77, 11.59, 4.56], ["Si", 4.59, 6.13, 6.4], ["Mo", 6.22, 12.0, 3.32], ["Mo", 3.96, 1.91, 7.64], ["Mo", 2.31, 0.13, 7.22], ["Mo", 9.49, 4.21, 10.49], ["Mo", 5.28, 5.8, 11.45], ["Mo", 8.78, 8.84, 11.45], ["Mo", 4.2, 8.35, 7.62], ["Mo", 9.03, 8.24, 4.35], ["Mo", 2.74, 4.55, 4.97], ["Mo", 0.43, 12.35, 9.24], ["Mo", 7.63, 12.21, 8.68], ["Mo", 6.58, 10.04, 10.21], ["Mo", 7.01, 2.89, 2.91], ["Mo", 12.06, 5.08, 1.12], ["Mo", 6.9, 6.62, 7.65], ["Mo", 2.15, 6.46, 6.64], ["Mo", 0.42, 11.52, 11.79], ["Mo", 3.6, 1.82, 12.35], ["Mo", 6.55, 1.3, 6.78], ["Mo", 11.79, 2.18, 1.92], ["Mo", 9.67, 5.32, 8.04], ["Mo", 5.61, 4.03, 7.61], ["Mo", 3.17, 0.88, 9.87], ["Mo", 0.99, 7.07, 12.03], ["Mo", 7.59, 0.76, 0.94], ["Mo", 8.42, 5.43, 3.16], ["Mo", 10.72, 1.69, 9.06], ["Mo", 5.04, 11.97, 8.65], ["Mo", 8.64, 3.37, 5.14], ["Mo", 2.11, 0.1, 1.57], ["Mo", 3.46, 7.99, 0.31], ["Mo", 4.14, 2.41, 5.16], ["Mo", 3.9, 7.09, 4.18], ["Mo", 4.39, 6.13, 8.88], ["Mo", 4.72, 9.33, 2.29], ["Mo", 5.86, 0.08, 11.28], ["Mo", 11.51, 2.47, 4.77], ["Mo", 10.99, 9.58, 2.97], ["Mo", 10.03, 0.7, 0.33], ["Mo", 8.21, 2.69, 8.11], ["Mo", 11.14, 7.88, 0.62], ["Mo", 10.3, 10.49, 0.47], ["Mo", 9.01, 3.18, 1.0], ["Mo", 8.98, 11.14, 2.61], ["Mo", 6.36, 8.04, 5.71], ["Mo", 4.76, 4.47, 2.91], ["Mo", 7.15, 4.92, 9.56], ["Mo", 12.0, 1.2, 6.93], ["Mo", 4.29, 1.9, 2.62], ["Mo", 1.23, 4.29, 11.42], ["Mo", 10.53, 5.23, 5.26], ["Mo", 5.84, 2.7, 0.14], ["Mo", 11.84, 12.1, 2.44], ["Mo", 4.77, 11.95, 1.37], ["Mo", 4.4, 8.48, 10.3], ["Mo", 2.1, 8.01, 9.05], ["Mo", 9.35, 0.98, 6.3], ["Mo", 0.23, 4.42, 6.79], ["Mo", 3.33, 12.04, 3.93], ["Mo", 9.18, 7.18, 9.41], ["Mo", 0.66, 9.45, 1.25], ["Mo", 10.86, 6.62, 3.1], ["Mo", 10.44, 11.56, 10.06], ["Mo", 1.45, 5.49, 9.14], ["Mo", 9.58, 5.72, 0.67], ["Mo", 11.59, 9.04, 10.92], ["Mo", 8.29, 1.56, 10.6], ["Mo", 6.85, 5.05, 1.26], ["Mo", 3.76, 3.73, 10.15], ["Mo", 6.58, 7.1, 3.37], ["Mo", 6.37, 8.01, 0.24], ["Mo", 8.78, 8.24, 1.89], ["Mo", 7.16, 10.46, 0.85], ["Mo", 2.4, 10.87, 9.38], ["Mo", 1.39, 2.56, 8.8], ["Mo", 3.62, 4.64, 0.57], ["Mo", 5.94, 2.11, 9.61], ["Mo", 9.62, 1.46, 3.31], ["Mo", 11.23, 5.98, 10.73], ["Mo", 1.97, 3.31, 1.81], ["Mo", 2.39, 6.07, 2.43], ["Mo", 6.1, 4.86, 5.0], ["Mo", 0.51, 4.45, 3.88], ["Mo", 1.69, 1.76, 3.8]]}, "run_times": ["melting and quenching, on the learned potential PET-MAD-XS, 3 runs (140 atoms): 1,247 to 1,306 s each on 4 vCPUs (AMD EPYC).", "relaxations with the learned potential PET-MAD, and not DFT, 3 runs (140 atoms): 42 to 86 s each on 4 vCPUs (AMD EPYC).", "PBEsol relaxation, in VASP, 8 runs (140 atoms): 1,001 to 4,492 s each on 32 vCPUs (AMD EPYC, Intel Xeon).", "r²SCAN single point with optical matrix elements, in VASP, 3 runs (140 atoms): 688 to 1,441 s each on 32 vCPUs (AMD EPYC).", "PBEsol single point with optical matrix elements, in VASP, 3 runs (140 atoms): 732 to 1,009 s each on 32 vCPUs (AMD EPYC, Intel Xeon).", "LDA single point with optical matrix elements, in VASP, 3 runs (140 atoms): 627 to 898 s each on 32 vCPUs (AMD EPYC)."]}